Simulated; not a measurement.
{"formula": "InAl7N8", "space_group": "Cm", "property": "a calculation that gave no result", "of": {"calculation": "a search for hops in a learned potential", "settings": {"ion": "N", "by": "interstitial"}}, "method": {"name": "a search for hops in a learned potential, for the crystal as relaxed in r²SCAN", "program": "UPET 0.3.1, and the DFT code"}, "notes": ["The remaining notes are on the crystal's structure and ground state.", "The gap in r²SCAN is typically 20 to 30% too narrow, by our tests."], "structure": {"cell": {"a": 10.17, "b": 6.314, "c": 7.463, "beta": 132.77}, "sites": [["In", "2a", 0, 0, 0], ["Al", "2a", 0.0872, 0, 0.6678], ["Al", "2a", 0.5007, 0, 0.0077], ["Al", "2a", 0.5767, 0, 0.6676], ["Al", "4b", 0.2497, 0.2528, 0.5039], ["Al", "4b", 0.3372, 0.2498, 0.1753], ["N", "2a", 0.2086, 0, 0.0022], ["N", "2a", 0.277, 0, 0.6696], ["N", "2a", 0.6919, 0, 0.0059], ["N", "2a", 0.7505, 0, 0.6437], ["N", "4b", 0.0273, 0.2674, 0.1858], ["N", "4b", 0.4389, 0.2528, 0.5055]], "relaxed_in": "r²SCAN", "starting_structure": "an ordered model of a disordered alloy, made by putting other elements into a structure from the Materials Project or the Crystallography Open Database and relaxing it with the learned potential PET-OMat"}, "ground_state": {"method": "r²SCAN", "program": "dft", "energy_above_hull_meV_per_atom": 46, "magnetic_order": "none"}, "notes_on_the_results": {"notes": ["No barrier is given for interstitial N, since the search in the learned potential failed to reach the saddle of a hop that may decide the barrier, and a second search, in PET-OMat, gave no sound path either. So DFT had no sound path to calculate. The search ran in the learned potential PET-MAD, in a supercell of 64 atoms that repeats every 9.8 Å, with the crystal's lattice held. The interstitial and its saddles were then relaxed again in a cell of 320 atoms (15.0 Å), whose energies are given. The potential has no notion of charge. The interstitial can rest in several forms. Form A is at (0.28, 0.50, 0.10), with 2 Al at 1.86 Å and 1 N at 1.35 Å. Form B, which is 0.12 eV higher, is at (0.17, 0.42, 0.05), with 2 Al at 1.87 Å and 1 N at 1.34 Å. Form C, which is 0.31 eV higher, is at (0.39, 0.04, 0.75), with 2 Al at 1.81 to 1.96 Å and 1 N at 1.39 Å. Form D, which is 0.43 eV higher, is at (0.46, 0.33, 0.45), with 2 Al at 1.84 Å and 1 N at 1.33 Å. Form E, which is 0.49 eV higher, is at (0.37, 0.17, 0.41), with 3 Al at 1.83 to 1.99 Å and 1 N at 1.39 Å. Form F, which is 0.48 eV higher, is at (0.02, 0.24, 0.61), with 2 Al at 1.85 Å and 1 N at 1.34 Å. Form G, which is 0.57 eV higher, is at (0.43, 0.33, 0.57), with 2 Al at 1.85 Å and 1 N at 1.34 Å. Form H is 0.62 eV higher. Energies are counted from the interstitial's lowest form. The interstitial's lowest hops are one from form B to form B, of 0.70 Å, with its saddle at 0.43 eV; one from form A to form B, of 0.70 Å, at 0.43 eV; one from form F to form E, of 0.75 Å, at 0.55 eV; one from form E to form G, of 0.75 Å, at 0.59 eV; one from form D to form E, of 0.75 Å, at 0.70 eV. Of 80 candidate hops, 40 were followed to a saddle. As the potential relaxes them, without DFT, the hops that it followed to a saddle cross the crystal along b at 2.42 eV, which is at best an upper limit. That figure doesn't count as a value. As the potential relaxes it, a form of the interstitial has equivalent places 0.5 Å apart, which the search counts as one. No saddle was sought for the step between them, so if the path needs that step, the barrier may be higher. Halfway along, and roughly relaxed by the potential in the smaller cell, 2 hops whose saddles weren't reached lie at 0.23 eV (though its saddle is probably over 0.30) and 1.03 eV. The search broke down there, so that is no result. Their bands had their highest images at 13.21 eV and 29.00 eV when given up, which is no result either. The search was then repeated with PET-OMat as the potential. As the potential relaxes them, without DFT, the hops that it followed to a saddle cross the crystal in the (2 0 −1) plane at 2.43 eV, which is at best an upper limit. That figure doesn't count as a value. Halfway along, and roughly relaxed by the potential in the smaller cell, 3 hops whose saddles weren't reached lie at 0.31 eV (though its saddle is probably over 0.41), 0.36 eV (though its saddle is probably over 0.44) and 0.61 eV. The search broke down there, so that is no result. Their bands had their highest images at 7.88 eV, 4.51 eV and 8.43 eV when given up, which is no result either. Every barrier, place, length and energy here, but the perfect crystal's, comes from structures that the learned potential relaxed and DFT didn't. Fixed settings of the search for hops, unless a run says otherwise: BFGS relaxes the defect's forms to 0.015 eV/Å or for 150 steps, whichever comes first. A band starts with 5 to 9 images between its ends, and has springs of 1 eV/Å² and the improved tangent. FIRE moves it to 0.3 eV/Å or for 25 steps, and then, with its top image climbing and looser limits for the others, to 0.04 eV/Å or for 80 steps. A band that passes a resting place is split there. A top image that hasn't settled is then moved on its own, by BFGS. A hop is given up if its ends relax to other places, if over 0.12 eV/Å is left on its top image, or if an atom jumps over 2.2 Å between images. In a larger cell BFGS relaxes each form and saddle to 0.01 eV/Å or for 110 steps, with a saddle kept from moving along its band. Any band still running 120 minutes into the search is stopped, and so is any relaxation at 180 minutes. Within one search, any second potential only recalculates the energies, with no atom moved, and its figures aren't given here."]}, "run_times": {"this_calculation": ["The learned potential PET-MAD, relaxations and nudged elastic bands for an interstitial's hops (65 atoms, at least 40 paths, minima and saddles relaxed again with 321 atoms): 2.1 h on 16 vCPUs (AMD EPYC).", "The learned potential PET-OMat, relaxations and nudged elastic bands for an interstitial's hops (65 atoms, at least 48 paths, minima and saddles relaxed again with 321 atoms): 1.9 h on 16 vCPUs (AMD EPYC).", "Together these used 64 vCPU-hours."]}}